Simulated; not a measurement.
{"material": "amorphous SiO₂/largely crystalline HfO₂ with an oxide layer of 75% Ge and 25% B", "family": "dipole layers between amorphous silica and largely crystalline hafnia", "design": {"dopant": "Ge", "codopant": "B", "share": 25}, "added_cations_1e14_per_cm2": {"B": 1.81, "Ge": 5.44}, "method": "Learned potentials made this structure. NEP89 quenched the two films, and PET-MAD relaxed them, and then, with every mass set to 25 u, melted the middle of the stack at 5000 K, held it at 3200 K for 4.5 ps, cooled it to 1400 K in 9 ps and then to 100 K, and relaxed it. r²SCAN at 500 eV (PAW, Γ point, dipole correction) then relaxed it for up to 12 steps, towards 0.12 eV/Å. Atoms tagged 0 stayed where the potentials put them, and those tagged 2 moved as one body. The undoped stacks' and crystalline oxides' values were calculated beforehand in the DFT code, with the same PAW files. A threshold shift is the vacuum step of a blank, which is the same stack with a layer of HfO₂, less this stack's.", "check_against_measurements": "This method missed its check: for six elements, differences between mean shifts were 0.32 V off, where 0.25 was allowed and predicting no change gives 0.44. That supports a large change's direction, and not its size. The other quantities are unchecked. No measured shift was compared for B. No measured shift was compared for Ge.", "limits": "There is no silicon channel, gate metal or fixed charge, and the layer was put at the interface by hand. The potentials have no explicit long-range electrostatics. PET-MAD's energies favour large dipoles more than r²SCAN's do, so it probably exaggerates differences between layers. The slab's free faces can set its gap. The melt's height is fixed by an assumed volume for each oxide, which the added thickness mostly repeats.", "note": "This is one small glass. Its step scatters from glass to glass by 0.6 to 1.2 V, depending on the layer, so only the mean of many is a prediction. A state's shares are as the DFT code divides it among the atoms, and another division would give other shares.", "zero_of_the_shifts": "The blank only adds HfO₂ to HfO₂, which should shift nothing, yet its vacuum step lies 0.26 ± 0.05 V from that of the stack with no layer, for an unknown cause. So the zero of these shifts is unsure by about that much, and those from the blank were mostly more negative than the measured ones. This layer's mean shift is negative from the blank and positive from the stack with no layer, so the calculation doesn't show which way it moves a threshold.", "threshold_shift_of_all_cells_V": {"mean": -0.161, "standard_error": 0.087, "cells": 124, "mean_from_the_stack_with_no_layer": 0.099}, "r2SCAN": {"vacuum_step_hafnia_less_silica_eV": -1.716, "slab_gap_eV": 4.189, "highest_filled_state_shares": {"Si": 0.01, "O": 0.95, "Hf": 0.02, "Ge": 0.01, "B": 0.01}, "lowest_empty_state_shares": {"Si": 0.01, "O": 0.51, "Hf": 0.36, "Ge": 0.11, "B": 0.0}, "threshold_shift_V": 0.116, "largest_force_left_eV_per_angstrom": 0.085, "dopants": {"B": {"effective_coordination_number": 2.97, "oxygen_bond_angstrom": 1.369, "share_of_its_oxygens_on_Si": 0.5, "share_of_its_oxygens_on_Hf": 0.33}, "Ge": {"effective_coordination_number": 3.9, "oxygen_bond_angstrom": 1.754, "share_of_its_oxygens_on_Si": 0.3, "share_of_its_oxygens_on_Hf": 0.55}}, "Si_O_Si_bridges": 43, "oxygens_on_one_Si": 10, "O_O_bonds": 0}, "structure_from_the_learned_potentials": {"cell_angstrom": [10.5, 10.5, 29.0], "elements": "Si Si Si Si O Si O O O O O O O O Si O Si O O O O Si Si O Si O Si Si O Si O Si O O Si O O Si Si O Si O O O Si O Si O O O O O O O O Si O O O Si O O O O O O Si O O O Si O O O O Hf Hf Hf O O Hf O Hf O Hf O O Hf O O Hf Hf O O Hf Hf O O Hf Hf O O O O Hf O O Hf O Hf O O Hf O O O O O O O Hf O O O O Hf Hf O O O O O Hf Hf O O O O O O O O Hf Hf O O O Ge B O O O O O O Ge O B O Ge Ge O Ge O O O Ge", "tags": "10110101010010101001100110010000001010010001110011011111001011010101111012222222211112211112212111111122111221212121221211121121221112221212222211111111111111111111111", "positions_angstrom": [[5.35, 1.324, 11.123], [0.029, 0.477, 6.274], [3.346, 2.635, 13.339], [1.357, 1.076, 9.946], [0.359, 4.674, 5.635], [9.535, 2.68, 11.047], [9.82, 3.483, 7.657], [9.181, 1.21, 11.53], [0.684, 6.24, 7.845], [6.738, 0.634, 11.626], [0.181, 1.954, 5.623], [3.672, 9.9, 7.926], [9.936, 7.364, 10.26], [10.15, 7.222, 5.646], [4.669, 3.884, 9.55], [7.643, 7.976, 5.724], [10.35, 6.07, 9.291], [6.54, 6.491, 7.522], [8.519, 3.264, 5.354], [4.844, 0.175, 10.065], [1.65, 8.724, 12.433], [5.299, 6.483, 8.534], [2.772, 0.63, 7.325], [4.036, 3.472, 14.617], [8.188, 10.5, 11.234], [7.267, 3.893, 7.576], [9.726, 9.904, 8.795], [4.778, 8.963, 13.792], [4.418, 3.445, 8.025], [9.18, 8.419, 6.151], [9.658, 9.838, 5.475], [4.358, 3.107, 6.455], [4.987, 6.878, 5.443], [2.139, 1.494, 8.553], [2.072, 4.695, 11.226], [1.559, 10.446, 6.483], [2.598, 1.435, 14.199], [0.732, 6.16, 6.215], [6.57, 6.749, 5.934], [5.234, 8.03, 9.125], [3.713, 6.039, 6.106], [9.44, 8.628, 7.77], [3.912, 6.239, 7.71], [5.516, 2.702, 10.258], [4.276, 9.332, 9.32], [4.096, 9.68, 12.504], [8.556, 4.02, 8.531], [9.779, 0.637, 7.719], [4.473, 1.904, 12.392], [10.359, 6.903, 12.921], [2.232, 6.563, 5.713], [0.53, 2.402, 10.416], [5.489, 5.3, 9.613], [8.79, 9.275, 12.094], [8.512, 3.17, 9.89], [1.445, 7.178, 12.898], [7.074, 5.351, 5.283], [8.817, 5.601, 8.854], [2.286, 3.574, 12.47], [9.993, 3.36, 6.046], [0.711, 5.024, 10.275], [2.267, 0.602, 11.217], [3.708, 4.437, 5.758], [0.534, 10.166, 9.689], [3.584, 1.677, 6.366], [2.267, 6.139, 11.945], [7.146, 3.866, 5.952], [3.232, 4.217, 10.214], [3.059, 8.797, 10.248], [8.36, 10.058, 9.674], [2.735, 9.584, 11.622], [5.812, 2.971, 5.722], [2.538, 3.094, 17.595], [0.751, 6.614, 23.664], [7.755, 6.614, 23.657], [4.254, 10.495, 22.186], [6.003, 2.66, 23.287], [7.754, 10.497, 22.188], [6.004, 4.13, 21.894], [9.506, 6.659, 21.701], [9.503, 2.659, 23.293], [7.763, 4.369, 20.009], [7.52, 0.541, 18.275], [8.986, 4.103, 15.308], [9.71, 8.869, 19.755], [6.005, 6.658, 21.701], [9.504, 4.131, 21.903], [3.143, 4.479, 16.225], [7.08, 8.978, 17.533], [10.35, 6.974, 16.534], [0.961, 0.748, 18.333], [7.754, 5.245, 22.184], [7.75, 3.807, 23.714], [2.261, 5.622, 18.223], [0.754, 5.247, 22.189], [6.005, 2.728, 16.032], [6.679, 2.621, 17.964], [7.593, 1.07, 16.243], [2.431, 3.793, 19.407], [2.906, 7.0, 19.65], [8.94, 7.308, 18.691], [8.867, 1.667, 19.136], [2.5, 1.411, 21.704], [2.503, 9.383, 21.903], [9.528, 3.34, 19.821], [0.607, 10.283, 20.088], [4.046, 5.257, 20.044], [0.752, 10.497, 22.189], [6.006, 1.407, 21.704], [6.322, 8.139, 19.172], [2.5, 6.662, 21.706], [0.666, 4.93, 20.114], [4.254, 5.246, 22.185], [6.29, 6.271, 18.691], [4.255, 6.612, 23.659], [4.349, 8.237, 19.388], [9.503, 9.382, 21.898], [4.254, 3.805, 23.712], [4.382, 2.849, 19.443], [6.004, 9.38, 21.897], [5.941, 4.339, 19.0], [7.78, 9.59, 20.019], [5.652, 0.282, 18.991], [0.753, 1.365, 23.664], [10.298, 1.833, 16.649], [8.802, 8.221, 16.506], [2.504, 2.659, 23.29], [5.14, 4.274, 16.988], [7.752, 9.056, 23.714], [0.75, 9.057, 23.715], [1.005, 7.689, 19.412], [9.533, 9.66, 15.35], [0.122, 6.207, 18.262], [2.502, 7.91, 23.291], [4.254, 9.054, 23.713], [0.754, 3.807, 23.717], [7.784, 7.482, 14.98], [7.754, 1.364, 23.663], [6.358, 8.777, 13.587], [4.253, 1.363, 23.658], [2.504, 4.132, 21.9], [9.503, 1.41, 21.707], [6.004, 7.908, 23.287], [9.503, 7.908, 23.287], [6.854, 3.058, 14.233], [1.244, 4.265, 15.61], [9.27, 3.69, 12.322], [4.323, 1.308, 18.546], [3.239, 6.971, 14.82], [9.895, 4.264, 17.913], [4.359, 9.853, 15.089], [4.191, 7.48, 13.973], [2.87, 0.524, 18.964], [9.646, 9.889, 17.989], [0.894, 2.444, 19.498], [10.329, 3.611, 16.302], [9.375, 1.654, 14.063], [7.274, 7.738, 13.758], [4.455, 1.435, 16.66], [8.549, 3.192, 13.858], [9.222, 0.812, 15.551], [1.87, 0.073, 16.58], [3.179, 0.539, 15.601], [1.934, 6.978, 14.417], [7.664, 6.995, 12.62], [3.574, 6.386, 15.971], [9.152, 7.574, 11.868]]}, "structure_after_r2SCAN": {"cell_angstrom": [10.5, 10.5, 29.0], "elements": "Si Si Si Si O Si O O O O O O O O Si O Si O O O O Si Si O Si O Si Si O Si O Si O O Si O O Si Si O Si O O O Si O Si O O O O O O O O Si O O O Si O O O O O O Si O O O Si O O O O Hf Hf Hf O O Hf O Hf O Hf O O Hf O O Hf Hf O O Hf Hf O O Hf Hf O O O O Hf O O Hf O Hf O O Hf O O O O O O O Hf O O O O Hf Hf O O O O O Hf Hf O O O O O O O O Hf Hf O O O Ge B O O O O O O Ge O B O Ge Ge O Ge O O O Ge", "tags": "10110101010010101001100110010000001010010001110011011111001011010101111012222222211112211112212111111122111221212121221211121121221112221212222211111111111111111111111", "positions_angstrom": [[5.39, 1.291, 11.056], [0.029, 0.477, 6.274], [3.356, 2.516, 13.244], [1.371, 1.047, 9.933], [0.359, 4.674, 5.635], [9.559, 2.643, 10.982], [9.82, 3.483, 7.657], [9.189, 1.179, 11.461], [0.684, 6.24, 7.845], [6.755, 0.592, 11.602], [0.181, 1.954, 5.623], [3.672, 9.9, 7.926], [10.006, 7.356, 10.221], [10.15, 7.222, 5.646], [4.685, 3.879, 9.543], [7.643, 7.976, 5.724], [10.367, 6.045, 9.274], [6.54, 6.491, 7.522], [8.519, 3.264, 5.354], [4.872, 0.143, 10.022], [1.622, 8.679, 12.354], [5.299, 6.483, 8.534], [2.772, 0.63, 7.325], [4.115, 3.316, 14.486], [8.198, 10.46, 11.21], [7.267, 3.893, 7.576], [9.726, 9.904, 8.795], [4.809, 8.773, 13.637], [4.418, 3.445, 8.025], [9.18, 8.419, 6.151], [9.658, 9.838, 5.475], [4.358, 3.107, 6.455], [4.987, 6.878, 5.443], [2.139, 1.494, 8.553], [2.066, 4.634, 11.205], [1.559, 10.446, 6.483], [2.646, 1.283, 14.089], [0.732, 6.16, 6.215], [6.57, 6.749, 5.934], [5.257, 8.024, 9.124], [3.713, 6.039, 6.106], [9.44, 8.628, 7.77], [3.912, 6.239, 7.71], [5.548, 2.688, 10.224], [4.286, 9.309, 9.294], [4.105, 9.572, 12.419], [8.556, 4.02, 8.531], [9.779, 0.637, 7.719], [4.485, 1.811, 12.307], [10.351, 6.879, 12.91], [2.232, 6.563, 5.713], [0.554, 2.378, 10.378], [5.495, 5.298, 9.612], [8.818, 9.241, 12.068], [8.507, 3.142, 9.865], [1.437, 7.147, 12.871], [7.074, 5.351, 5.283], [8.817, 5.601, 8.854], [2.288, 3.476, 12.418], [9.993, 3.36, 6.046], [0.712, 4.979, 10.246], [2.282, 0.561, 11.192], [3.708, 4.437, 5.758], [0.536, 10.148, 9.682], [3.584, 1.677, 6.366], [2.238, 6.064, 11.951], [7.146, 3.866, 5.952], [3.247, 4.195, 10.206], [3.046, 8.763, 10.183], [8.35, 10.021, 9.652], [2.728, 9.529, 11.566], [5.812, 2.971, 5.722], [2.63, 2.81, 17.38], [0.926, 6.324, 23.403], [7.929, 6.323, 23.396], [4.429, 10.205, 21.925], [6.178, 2.369, 23.026], [7.928, 10.207, 21.927], [6.178, 3.84, 21.633], [9.681, 6.368, 21.44], [9.678, 2.369, 23.032], [7.933, 4.131, 19.772], [7.682, 0.305, 18.028], [9.065, 3.923, 15.211], [9.871, 8.622, 19.487], [6.18, 6.367, 21.44], [9.679, 3.84, 21.642], [3.243, 4.307, 16.092], [7.236, 8.743, 17.289], [10.453, 6.71, 16.28], [1.105, 0.535, 18.119], [7.929, 4.954, 21.923], [7.924, 3.517, 23.453], [2.424, 5.343, 17.971], [0.929, 4.956, 21.928], [6.11, 2.534, 15.854], [6.807, 2.38, 17.756], [7.749, 0.856, 16.012], [2.583, 3.52, 19.19], [3.056, 6.738, 19.395], [9.093, 7.052, 18.455], [9.052, 1.424, 18.863], [2.675, 1.12, 21.443], [2.677, 9.093, 21.642], [9.693, 3.085, 19.585], [0.774, 10.008, 19.834], [4.213, 4.994, 19.792], [0.926, 10.207, 21.929], [6.18, 1.117, 21.443], [6.464, 7.92, 18.921], [2.675, 6.371, 21.445], [0.844, 4.69, 19.864], [4.428, 4.955, 21.924], [6.441, 6.046, 18.468], [4.43, 6.322, 23.398], [4.486, 7.979, 19.143], [9.678, 9.091, 21.637], [4.429, 3.514, 23.451], [4.532, 2.585, 19.219], [6.179, 9.089, 21.636], [6.081, 4.115, 18.802], [7.948, 9.36, 19.77], [5.806, 0.006, 18.735], [0.928, 1.074, 23.403], [10.462, 1.606, 16.429], [8.942, 7.999, 16.248], [2.678, 2.369, 23.029], [5.245, 4.062, 16.833], [7.927, 8.765, 23.453], [0.925, 8.767, 23.454], [1.168, 7.438, 19.134], [9.662, 9.448, 15.086], [0.258, 5.966, 18.005], [2.677, 7.619, 23.03], [4.429, 8.764, 23.452], [0.929, 3.517, 23.456], [7.833, 7.291, 14.771], [7.929, 1.074, 23.402], [6.387, 8.622, 13.427], [4.428, 1.072, 23.398], [2.678, 3.841, 21.64], [9.678, 1.12, 21.446], [6.179, 7.617, 23.026], [9.677, 7.618, 23.026], [6.941, 2.892, 14.058], [1.367, 4.075, 15.399], [9.356, 3.656, 12.255], [4.48, 1.049, 18.325], [3.309, 6.846, 14.665], [10.07, 4.011, 17.706], [4.394, 9.591, 14.978], [4.244, 7.273, 13.75], [3.02, 0.284, 18.747], [9.771, 9.642, 17.733], [1.054, 2.192, 19.34], [10.468, 3.377, 16.086], [9.54, 1.562, 13.911], [7.295, 7.579, 13.567], [4.584, 1.213, 16.45], [8.633, 3.061, 13.738], [9.377, 0.604, 15.324], [1.964, -0.19, 16.394], [3.261, 0.334, 15.434], [1.984, 7.013, 14.377], [7.687, 6.898, 12.395], [3.684, 6.204, 15.774], [9.2, 7.549, 11.796]]}, "run_times": ["melt and quench of 2 cells with the learned potential PET-MAD, 64 runs (167 atoms): 2,628 to 5,734 s each on 4 vCPUs (AMD EPYC, Intel Xeon).", "r²SCAN relaxation, 127 runs (167 atoms): 89 to 947 s each on 16 vCPUs (AMD EPYC, Intel Xeon).", "HSE06 single point, 4 runs (167 atoms): 550 to 1,149 s each on 16 vCPUs (AMD EPYC, Intel Xeon)."]}